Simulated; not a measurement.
{"formula": "BaAgIn3", "space_group": "I4mm", "property": "plasma frequency and Fermi velocity", "method": {"name": "r²SCAN", "program": "The DFT code and BoltzTraP2 26.3.1", "known_error": "In our tests on 28 metals, its plasma frequencies missed the measured ones by 13% in the median and were mostly too high, most of all in the magnets Fe and FeSn, at 1.7 and 2.6 times the measured."}, "notes": ["BoltzTraP2 interpolated the bands from 153 irreducible k-points. The sums over the Fermi surface are at 300 K, without spin–orbit coupling. The plasma frequency is Drude's, unscreened. All electrons are taken to have one mean free path λ, which isn't calculated. Correlations that make electrons heavier are left out."], "structure": {"cell": {"a": 4.81, "c": 12.221}, "sites": [["Ba", "2a", 0, 0, 0], ["Ag", "2a", 0, 0, 0.3822], ["In", "2a", 0, 0, 0.6091], ["In", "4b", 0, 0.5, 0.257]], "relaxed_in": "r²SCAN", "starting_structure": "a calculated one from the Open Quantum Materials Database"}, "values": {"plasma_frequency_eV": 5.18, "rms_fermi_velocity_1e5_m_per_s": 8.66, "resistivity_times_mean_free_path_1e-16_ohm_m2": 16.1, "lowest_plasma_frequency_eV": 4.45, "highest_plasma_frequency_eV": 5.52, "resistivity_times_mean_free_path_along_best_axis_1e-16_ohm_m2": 14.1, "resistivity_times_mean_free_path_along_worst_axis_1e-16_ohm_m2": 22.6}, "ground_state": {"method": "r²SCAN", "program": "dft", "energy_above_hull_meV_per_atom": 0, "magnetic_order": "none"}, "notes_on_the_results": {"notes": ["The plasma frequency is 5.52 eV in the ab plane and 4.45 along c, with a root mean square of 5.18. On their own k-mesh, these sums have 0.39 states per eV and atom at the Fermi level.", "The resistivity times λ is 14.1 × 10⁻¹⁶ Ω m² in the ab plane and 22.6 along c, with a harmonic mean of 16.1."]}, "run_times": {"this_property": ["r²SCAN single point with band energies, 2 runs (5 atoms, 400 k-points): 18 s (bands at 60 k-points) and 31 s (bands at 153 k-points) on 4 vCPUs (AMD EPYC).", "r²SCAN single point with band energies (5 atoms, 400 k-points, bands at 320 k-points): 19 s on 16 vCPUs (AMD EPYC).", "BoltzTraP2, band interpolation and Boltzmann transport, 2 runs (5 atoms, 3 bands): 9 s (60 irreducible k-points) and 9 s (153 irreducible k-points) on 4 vCPUs (Intel Xeon).", "Together these used 9.5 vCPU-minutes."]}}